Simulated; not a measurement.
{"formula": "MgAg2Zn2", "space_group": "P4/mbm", "property": "relaxed structure and formation energy", "method": {"name": "r²SCAN", "program": "dft", "known_error": "On alloys and other crystals with few anions or none in our tests, it missed measured formation enthalpies by 0.05 eV per atom and volumes by 1.5% on average. Its competing phases and elements may have used any of our builds. Put on one zero, their energies agreed within 0.13 meV per atom in nine of ten, but about one magnetic run in fifty ended in another state."}, "notes": ["A learned potential took the relaxation's first steps, and DFT finished it. No distortion of lower symmetry was looked for, except any that an order of spins or orbitals brings, so the crystal may be unstable against one.", "The hull is built from a list of measured and predicted phases of these elements, in the same method. Most of those were relaxed by a learned potential and then loosely by DFT, which in a few left the potential's cell as it was.", "In our tests the cohesive energies of 22 transition metals missed by 0.4 eV per atom on average, and a compound carries its elements' errors in proportion.", "The states at the Fermi level are averaged over about 0.1 eV.", "The formation energy is relative to hcp Mg, fcc Ag and hcp Zn.", "Our list of phases has no other structure of this formula, so none was compared."], "values": {"formation_energy_eV_per_atom": -0.04, "energy_above_hull_meV_per_atom": 82, "cohesive_energy_eV_per_atom": 2.12, "band_gap_eV": 0.0, "states_at_fermi_level_per_eV_per_atom": 0.19, "unenhanced_sommerfeld_coefficient_mJ_per_K2_per_mol_of_atoms": 0.45, "density_g_per_cm3": 7.29, "volume_Å3_per_atom": 16.89, "magnetic_order": "none", "dimensions_of_bonding": 3, "is_polar": false, "nearest_neighbours_Å": {"Ag–Zn": 2.61, "Mg–Ag": 2.86}, "neighbours": {"Mg": "4 Ag at 2.86 Å, 2 Mg at 3.10 Å and 8 Zn at 3.18 Å", "Ag": "6 Zn (2 at 2.61 and 4 at 2.70 Å), 2 Mg at 2.86 Å and 3 Ag (1 at 2.91 and 2 at 3.10 Å)", "Zn": "6 Ag (2 at 2.61 and 4 at 2.70 Å), 2 Zn at 3.10 Å and 4 Mg at 3.18 Å"}, "lowest_mixture_of_other_formulas": [{"formula": "MgAgZn", "space_group": "Imma", "share_of_atoms": 0.57, "formation_energy_eV_per_atom": -0.17, "structure_is_by_analogy": true}, {"formula": "Ag6Zn7", "space_group": "R-3m", "share_of_atoms": 0.39, "formation_energy_eV_per_atom": -0.052, "structure_is_from": "Alexandria"}, {"formula": "MgAg3", "space_group": "Cmcm", "share_of_atoms": 0.04, "formation_energy_eV_per_atom": -0.13, "structure_is_by_analogy": true}], "energy_above_that_mixture_meV_per_atom": 82}, "structure": {"cell": {"a": 7.385, "c": 3.097}, "sites": [["Mg", "2a", 0, 0, 0], ["Ag", "4g", 0.1394, 0.6394, 0], ["Zn", "4h", 0.3409, 0.8409, 0.5]], "relaxed_in": "r²SCAN", "before_relaxation": {"source": "a calculated one from the Alexandria database", "space_group": "P4/mbm", "cell": {"a": 7.466, "c": 3.154}, "sites": [["Mg", "2a", 0, 0, 0], ["Ag", "4g", 0.1402, 0.6402, 0], ["Zn", "4h", 0.3416, 0.8416, 0.5]]}}, "notes_on_the_results": {"notes": ["No lower state came from starting with parallel spins."]}, "run_times": {"relaxation_and_ground_state": ["The learned potential PET-MAD, first guess at the structure, which DFT may not use (10 atoms): 13 s on 4 vCPUs (AMD EPYC).", "r²SCAN single point, 5 runs (10 atoms): from 10 s (192 k-points, light settings) to 19 s (500 k-points) on 4 vCPUs (Intel Xeon), summing to 77 s.", "r²SCAN relaxation (10 atoms, 216 k-points, 7 steps): 55 s on 4 vCPUs (Intel Xeon).", "r²SCAN relaxation (10 atoms, 500 k-points, 5 steps): 9 s on 16 vCPUs (AMD EPYC).", "r²SCAN single point with band energies (10 atoms, 252 k-points, bands at 148 k-points): 12 s on 16 vCPUs (Intel Xeon).", "Together these used 15 vCPU-minutes."]}}